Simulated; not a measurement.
{"formula": "LaMg2ZnP3", "space_group": "P6_3/mmc", "property": "spin–orbit splittings at the band edges", "method": {"name": "r²SCAN with spin–orbit coupling", "program": "dft", "known_error": "In our tests on 11 semiconductors with no atom heavier than tellurium, r²SCAN's split-off energies were typically 5% under the measured ones (in Carrier and Wei, arXiv:cond-mat/0403409), while its gaps are usually too narrow, and its spin splittings have had only one test against measurement (Sakano et al., arXiv:1205.3005)."}, "notes": ["The bands, and so the gap, were made self-consistent with spin–orbit coupling, with no atom moved.", "The crystal has an inversion, which with time reversal keeps every level twofold, so no band's spins are split."], "values": {"r²SCAN_gap_without_the_coupling_eV": 0.8, "r²SCAN_gap_with_the_coupling_eV": 0.78, "valence_top_at": "Γ", "conduction_bottom_at": "M", "valence_spin_splitting_meV": 0, "valence_spin_splitting_coefficient_α_eV_Å": 0, "conduction_spin_splitting_meV": 0, "conduction_spin_splitting_coefficient_α_eV_Å": 0}, "structure": {"cell": {"a": 4.13, "c": 21.55}, "sites": [["La", "2a", 0, 0, 0], ["Mg", "4f", "1/3", "2/3", 0.6328], ["Zn", "2c", "1/3", "2/3", 0.25], ["P", "2d", "1/3", "2/3", 0.75], ["P", "4f", "1/3", "2/3", 0.0834]], "relaxed_in": "r²SCAN", "starting_structure": "a calculated one, made by putting other elements into a structure from the Materials Project or the Crystallography Open Database and relaxing it with the learned potential PET-OMat"}, "ground_state": {"method": "r²SCAN", "program": "dft", "energy_above_hull_meV_per_atom": 0, "magnetic_order": "none"}, "notes_on_the_results": {"notes": ["Without the coupling, neither edge is a threefold level that lies clear of the other bands, so no split-off energy is given.", "The remaining notes are on the crystal's structure and ground state.", "At its size, the gap in r²SCAN is typically 20 to 40% too narrow, by our tests, and can be under half the real one."]}, "run_times": {"this_property": ["r²SCAN+SOC single point with band energies (14 atoms, 98 k-points, with a search for the band edges over many further k-points): 18 s on 16 vCPUs (AMD EPYC)."]}}